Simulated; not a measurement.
{"step": "Al(acac)Cl* → Al(acac)* + Cl*", "abbreviations": {"acac": "acetylacetonate, C5H7O2"}, "face": "NiAl(100)", "about": "Part of a network of reactions for the thermal atomic layer deposition of NiAl on itself. The slab was cut from the crystal at rev-vdW-DF2's lattice (a = 2.881 Å), and is 8.6 Å thick, with its lowest 57% of atoms held and Al outermost. In rev-vdW-DF2 its surface energy is 26% above that of the lowest face that was tried, (110), at chemical potentials midway between those of the film's equilibria with its two neighbouring solids. In rev-vdW-DF2's tests of this slab with Cl, CO and an adatom, a finer k-mesh than the energies' moved an energy of adsorption by up to 0.02 eV (1.4%), a wider cell (where the site was the same) by 0.007 eV (0.4%), and more held layers by 0.03 eV (1.9%), where the percentages are of those energies' mean size.", "method": "Plane-wave PAW DFT in our DFT code. rev-vdW-DF2 made the structures and vibrations, from starts that learned potentials proposed, and r²SCAN+rVV10, optB88-vdW and RPBE are single points on those structures. optB88-vdW is close kin to rev-vdW-DF2, so their agreement shows little, and RPBE has no dispersion, so it binds large fragments too weakly. A star marks what is adsorbed. Each fragment is alone in its cell on a clean face, where a film that grows is crowded and rough. Energies are electronic, with no zero-point energy unless they say so. The slab is Al48Ni36, with its lowest 48 atoms held, in a cell of 1.00 nm² by 27.5 Å, with a dipole correction. Its k-mesh is 2×2 shifted for structures and 3×3 shifted for energies, which are extrapolated from a Gaussian smearing of 0.2 eV. Each energy had a search for lower electronic states. rev-vdW-DF2's also tested for a magnet, and the other methods have spin only where it found one. Wavenumbers are with the slab held still, so by the reduced mass the stretch of a bond to one of its atoms is too low, by up to about half where that atom is much the lighter. Reactants and products are each at their lowest found, and apart, from runs that aren't among those timed here. Atoms count as bonded within 1.22 times the sum of their covalent radii plus 0.1 Å, and hollows of different stacking aren't told apart.", "search": "The learned potential PET-MAD began 18 scans and 40 guesses with the bonds half made, and refined the lowest, which it also tried at 24 other places. Another learned potential climbed from 32 copies of the lowest tops. DFT tried 3 of the lowest paths, and a lower one may exist. Moves between sites and conformers are taken to be faster than the step. One calculator jumped between all these structures, which is the likely cause of any warning on its trajectory's energy.", "known_errors": ["Against 15 barriers of small molecules on Ru, Rh, Ir and NiAl, derived from measurements (three are those of functionals that match molecular beams, one of them RPBE), the mean absolute error was 0.41 eV (46% of the mean size) in rev-vdW-DF2, 0.50 (55%) in r²SCAN+rVV10, 0.35 (39%) in optB88-vdW and 0.16 (18%) in RPBE. On average rev-vdW-DF2 put the 7 from the gas 0.56 eV (77%) too low, the 5 splittings on the surface 0.29 eV (31%) too low and the 3 recombinations 0.28 eV (22%) too high. In rev-vdW-DF2, 29 differences between them of over 0.2 eV (0.87 on average) were 58% off, and 86% had the right sign. So rev-vdW-DF2 missed our pass mark (0.2 eV and 25%, with differences under 50% off and 85% right in sign). RPBE met it. Trends between faces are barely tested. No measured case had a halogen, a precursor or a large ligand, or was on Mo or a silicide.", "In all 26 whole reactions that were checked against tabulated enthalpies (of metal halides, carbonyls and RuO₄), all four methods put the way from the gaseous precursor to the film too far uphill, by a mean 1.6 to 1.9 eV a molecule (47% to 57% of the mean size). Their spread doesn't show this error, and how it's shared among the steps is unknown.", "A random 162 steps were searched again on PET-MAD alone, about three times as hard and from another seed. In rev-vdW-DF2 its top was over 0.1 eV lower (about 14% of a typical barrier) in 24, and that much higher in 11. Only 10 of the lower ones were converged saddles that lead to the products, and those were at most 0.5 eV lower.", "As a test of the program alone, VASP made r²SCAN+rVV10 single points on the same structures for 1099 steps of smaller fragments without spin. Its barriers differed from our DFT code's by a mean 0.004 eV (0.6% of their mean size), and by at most 0.03."], "outcome": "The top is a saddle that was converged on DFT's forces, with a negative curvature along its mode. DFT relaxations from its two sides gave the structures before and after it. Those could stop at 0.05 eV/Å, so either may be a shelf and no true minimum.", "top_above_the_reactants_eV": {"rev-vdW-DF2": 0.58, "r²SCAN+rVV10": 0.78, "optB88-vdW": 0.67, "RPBE": 0.8, "range": "0.22 eV, 31% of their mean size (0.20 eV without RPBE)"}, "reaction_energy_eV": {"rev-vdW-DF2": 0.44, "r²SCAN+rVV10": 0.58, "optB88-vdW": 0.57, "RPBE": 0.53, "range": "0.14 eV, 26% of their mean size (0.14 eV without RPBE)", "signs": "agree"}, "rates": {"about": "By transition-state theory, at kT/h over the highest in free energy of the top and the two sides, with no tunnelling, diffusion or count of equivalent paths. Where two fragments meet, a constant is per site, and is to be multiplied by both coverages. The adsorbate's atoms vibrate harmonically on a rigid slab, with imaginary modes and those under 50 cm⁻¹ raised to that, which understates the entropy of what is loosely bound.", "°C": [200, 300, 400], "forward": {"rev-vdW-DF2_zero_point_change_to_the_top_eV": 0.01, "rev-vdW-DF2_prefactor_over_the_top_at_300_°C_per_s": "6.5e+12", "log10_rate_constant_per_s": {"rev-vdW-DF2": [6.5, 7.6, 8.4], "r²SCAN+rVV10": [4.3, 5.9, 6.9], "optB88-vdW": [5.6, 6.9, 7.8], "RPBE": [4.1, 5.7, 6.8], "range": [2.4, 1.9, 1.6], "range_without_RPBE": [2.2, 1.7, 1.5]}}, "backward": {"rev-vdW-DF2_zero_point_change_to_the_top_eV": 0.0, "rev-vdW-DF2_prefactor_over_the_top_at_300_°C_per_s": "2.0e+12", "log10_rate_constant_per_s": {"rev-vdW-DF2": [10.9, 11.1, 11.3], "r²SCAN+rVV10": [10.1, 10.5, 10.8], "optB88-vdW": [11.3, 11.5, 11.6], "RPBE": [9.4, 9.9, 10.3], "range": [1.9, 1.6, 1.3], "range_without_RPBE": [1.2, 1.0, 0.8]}}}, "in_rev-vdW-DF2": {"apart": {"Al(acac)Cl*": "C to 1 Al (×2); O to 1 Al (×2)", "Al(acac)*": "Al to 4 Al; C to 1 Al; O to 1 Al (×2)", "Cl*": "Cl to 2 Al"}, "along_the_path": {"before": {"eV_against_the_top_on_the_structures_mesh": -0.1, "parting_Al1–Cl16_Å": 2.67, "bonded": "Al to 3 Al; C to 1 Al; O to 1 Al (×2); Cl to 1 Al"}, "top": {"eV_against_the_top_on_the_structures_mesh": 0.0, "parting_Al1–Cl16_Å": 3.4, "bonded": "Al to 3 Al; C to 1 Al; O to 1 Al (×2); Cl to 2 Al"}, "after": {"eV_against_the_top_on_the_structures_mesh": -0.02, "parting_Al1–Cl16_Å": 3.75, "bonded": "Al to 3 Al; C to 1 Al; O to 1 Al (×2); Cl to 2 Al"}}, "at_the_top": {"bonds_to_the_slab_Å": {"Al1–Al(s)": [2.82, 2.87, 3.12], "C6–Al(s)": [2.14], "O7–Al(s)": [1.86], "O15–Al(s)": [1.89], "Cl16–Al(s)": [2.31, 2.78]}, "own_bonds_Å": {"C2–C6": 1.52, "Al1–O7": 1.88, "C6–O7": 1.49, "C6–C8": 1.47, "C8–C10": 1.37, "C10–C11": 1.49, "Al1–O15": 1.96, "C10–O15": 1.4}, "bader_charge_e": -2.47, "bader_charges_e": {"Al1": 0.98, "C2": 0.03, "C6": -0.11, "O7": -1.45, "C8": -0.1, "C10": 0.35, "C11": 0.03, "O15": -1.45, "Cl16": -0.85}, "work_function_eV": {"clean": 4.22, "with_it": 3.73}, "largest_move_of_a_slab_atom_Å": 0.18, "wavenumbers_cm-1": "49i 79 87 107 113 143 160 191 202 229 230 250 263 270 322 337 375 408 465 492 505 564 689 734 828 856 922 988 1003 1011 1051 1138 1163 1273 1350 1359 1404 1413 1421 1436 1569 2900 2904 2953 2960 3012 3024 3056", "structure_Å": "Al1 0.00 0.00 2.17; C2 -3.83 0.28 2.98; H3 -4.67 0.94 3.23; H4 -3.27 0.04 3.91; H5 -4.25 -0.66 2.58; C6 -2.92 0.93 1.95; O7 -1.82 -0.04 1.68; C8 -2.37 2.21 2.44; H9 -3.09 2.84 2.98; C10 -1.09 2.68 2.39; C11 -0.59 3.87 3.15; H12 -1.42 4.47 3.54; H13 0.04 3.53 3.99; H14 0.05 4.50 2.51; O15 -0.07 1.92 1.80; Cl16 3.10 1.39 2.08; Al(s) -1.58 -0.30 -0.15; Al(s) 0.87 -1.79 0.10; Al(s) 0.12 2.18 -0.06; Al(s) -3.85 1.27 0.06; Al(s) 4.08 2.93 -0.02; Al(s) 2.57 0.56 0.00"}}, "run_times": ["a search for a fragment's poses with the learned potential PET-MAD (100 atoms): 714 s on 16 vCPUs (AMD EPYC).", "a search for a step's saddles with the learned potential PET-MAD (100 atoms): 1,033 s on 16 vCPUs (Intel Xeon).", "rev-vdW-DF2 search for a saddle and its ends in our DFT code, with the learned potential PET-MAD choosing the steps, 2 runs (100 atoms): 269 to 645 s each on 16 vCPUs (AMD EPYC).", "rev-vdW-DF2 relaxation of a slab in our DFT code (84 atoms): 53 s on 16 vCPUs (Intel Xeon).", "rev-vdW-DF2 single point on a slab in our DFT code, with a search for lower electronic states, 3 runs (84 to 100 atoms): 37 to 405 s each on 16 vCPUs (AMD EPYC, Intel Xeon).", "r²SCAN+rVV10 single point on a slab in our DFT code, with a search for lower electronic states, 2 runs (84 to 100 atoms): 130 to 400 s each on 16 vCPUs (AMD EPYC, Intel Xeon).", "optB88-vdW single point on a slab in our DFT code, with a search for lower electronic states, 2 runs (84 to 100 atoms): 55 to 73 s each on 16 vCPUs (AMD EPYC, Intel Xeon).", "RPBE single point on a slab in our DFT code, with a search for lower electronic states, 2 runs (84 to 100 atoms): 44 to 66 s each on 16 vCPUs (Intel Xeon).", "searches for saddles and their ends with a learned potential, and not DFT (100 atoms): 19 s on one shared H100.", "rev-vdW-DF2 force constants of an adsorbate by finite differences in our DFT code, 3 runs (100 atoms): 368 to 1,022 s each on 16 vCPUs (AMD EPYC, Intel Xeon)."]}